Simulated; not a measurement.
{"formula": "Sr6Zn2N", "space_group": "P2_1/c", "property": "magnetic ground state among collinear orders", "method": {"name": "r²SCAN", "program": "dft", "known_error": "On metals with no moment on V to Ni or in an f shell in our tests, it told rightly whether a magnet has a net moment or is an antiferromagnet in 4 of 7, gave moments to 7 of 18 that have no magnetic order, and made weak magnets' moments several times too large. Its competing phases and elements may have used any of our builds. Put on one zero, their energies agreed within 0.13 meV per atom in nine of ten, but about one magnetic run in fifty ended in another state."}, "notes": ["The moments are spins alone, and a site's is that within a sphere whose radius is about 0.4 of its atom's shortest bond.", "r²SCAN can give a metal moments that are too large, or that the real one lacks, and can choose the wrong order."], "caution": "Some of these results are doubtful; see the notes after them.", "structure": {"cell": {"a": 7.446, "b": 8.021, "c": 12.722, "beta": 123.44}, "sites": [["Sr", "4e", 0.1251, 0.0259, 0.2331], ["Sr", "4e", 0.2158, 0.718, 0.0523], ["Sr", "4e", 0.3388, 0.1724, 0.0499], ["Zn", "4e", 0.2848, 0.087, 0.7502], ["N", "2a", 0, 0, 0]], "relaxed_in": "r²SCAN", "starting_structure": "a calculated one from the Alexandria database"}, "values": {"magnetic_order": "antiferromagnetic", "kind_of_order_is_decided_in_this_method": true, "net_moment_μB_per_formula_unit": 0.0, "site_moments_μB": {"Zn": [0.18, -0.18]}, "list_of_orders": [{"order": "the ground state's order (spins opposed in none of the Zn–Zn pairs at 5.08 Å, none at 5.62 Å, all at 5.65 Å and all at 5.82 Å)", "energy_meV_per_magnetic_atom": -24}, {"order": "spins opposed in all of the Zn–Zn pairs at 5.08 Å, none at 5.62 Å, all at 5.65 Å and none at 5.82 Å", "energy_meV_per_magnetic_atom": -11.8}, {"order": "spins opposed in all of the Zn–Zn pairs at 5.62 Å and none at 5.65 Å (0.2 μB on only half of the Zn)", "energy_meV_per_magnetic_atom": -11.6}, {"order": "spins opposed in all of the Zn–Zn pairs at 5.08 Å, all at 5.62 Å, none at 5.65 Å and none at 5.82 Å", "energy_meV_per_magnetic_atom": -2.7}, {"order": "parallel spins (0.1 μB on Zn)", "energy_meV_per_magnetic_atom": 0}]}, "ground_state": {"method": "r²SCAN", "program": "dft", "energy_above_hull_meV_per_atom": 14}, "notes_on_the_results": {"notes": ["By their coarse meshes of k-points, the list's energies can be several meV off.", "Spins are parallel out to 5.49 Å, and opposed in all of the Zn–Zn pairs at 5.54 Å and in all at 5.84 Å. The spins form (100) layers 2.7 to 3.5 Å apart, two up and two down.", "This is the lowest state found from 14 collinear starts. The list's distances and energies, per Zn, are from rougher runs with fewer k-points, on the structure relaxed from parallel spins. With the two compared states relaxed and with the full k-points, this state lies 33 meV per Zn below parallel spins. The list leaves out further states, from −1.0 up."]}}